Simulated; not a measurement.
{"material": "amorphous Si₅₄B₄₆ at 2.244 g/cm³", "family": "covalent amorphous films", "design": {"base": "B", "second": "Si", "second_percent": 54, "third": null, "third_percent": 0, "fourth": null, "fourth_percent": 0, "packing": 95}, "nominal_atomic_percent": {"B": 46.0, "Si": 54.0}, "method": "One cell of this glass, which learned potentials quenched from the melt and DFT then relaxed. One cell's values scatter about the glass's. Springs hindered gas molecules from forming while it was hot, and where there is Si they also hinder any O from bonding to C or H. The density is an input. So fast a quench leaves far more dangling bonds than a real film has, and the composition may really crystallise or unmix. VASP then calculated the cells in r²SCAN+rVV10 at one k-point, without spin. A cell counts as relaxed if no force is over 0.15 eV/Å. A learned potential proposes how the ions follow a strain or a field, and directions in which it slides are pinned. That can leave one cell's modulus a fifth too high. The moduli are Voigt's averages, an upper bound. Neighbours are counted within 0.4 Å of the sum of their covalent radii but not across four-membered rings, and their means are over the atoms other than hydrogen. The mean bond length averages each kind of bond's median, and leaves out bonds to hydrogen. The formation energy is from the elements' crystals and molecules, whose runs had their own cutoff and k-meshes, with no correction. The electrons' responses are plain r²SCAN's. The spectrum is of independent electrons on a finer mesh, with the empty bands raised by HSE06's shift. The index is at 633 nm, from ε∞ in a finite field, with that spectrum's dispersion. A defect's absorption can pull a cell's index below √ε∞.", "check_against_measurements": {"summary": "Against measurements on deposited films, at their measured densities, this method's mean error, and its root-mean-square error in a change, were: Young's modulus 15% high and 31% (9 cases, and 4 with no value); index 31% high and 76% (10 cases, and 7 with no value); dielectric constant κ 4% low and 23% (13 cases, and 1 with no value). Over amorphous materials of all sorts, they were 1% high and 2% for 50 bond lengths, and 1% high and 13% for 53 coordination numbers. The index did no better than predicting no change. No formation energy or thermal conductivity was compared.", "properties": {"Young's modulus": {"bar": "missed, with an error in a change of 31%, against a bar of 22% and 143% for predicting no change", "least_change_taken_as_resolved": "37%"}, "dielectric constant κ": {"bar": "missed, with an error in a change of 23%, against a bar of 15% and 40% for predicting no change", "least_change_taken_as_resolved": "27%"}, "mean bond length": {"bar": "missed, with an error in a change of 2.7% among films, against a bar of 2% and 22% for predicting no change", "least_change_taken_as_resolved": "4%"}, "mean coordination number": {"bar": "missed, with an error in a change of 13% (15% among films), against a bar of 10% and 69% for predicting no change", "least_change_taken_as_resolved": "17%"}}, "failed": {"refractive index": "an error in a change of 76%, against a bar of 3.5% and 18% for predicting no change"}}, "atoms_in_the_cell": {"B": 46, "Si": 54}, "density_g_per_cm3": 2.244, "youngs_modulus_gpa": 139.812, "mean_coordination": 4.7, "mean_bond_length_angstrom": 2.073, "formation_energy_ev_per_atom": 0.3, "pressure_gpa": -4.409, "bulk_modulus_gpa": 85.765, "shear_modulus_gpa": 56.913, "hse06_gap_between_levels_at_gamma_ev": 0.286, "failures": ["It gave no response to a field. Its gap in r²SCAN is under 0.25 eV, which is too narrow for a finite field."], "structure_from_the_learned_potential": {"cubic_cell_side_angstrom": 11.422, "positions_angstrom": {"B": [[9.264, 4.477, 1.116], [2.502, 3.492, 3.356], [4.323, 4.593, 8.08], [3.223, 8.592, 1.685], [10.29, 2.428, 10.678], [5.071, 0.884, 1.396], [10.384, 8.303, 1.129], [11.395, 8.029, 2.509], [1.714, 5.37, 9.56], [2.795, 7.246, 0.581], [7.146, 2.645, 0.032], [9.63, 10.484, 2.994], [5.779, 7.174, 1.288], [5.014, 0.383, 3.002], [11.288, 9.576, 5.281], [5.754, 1.621, 0.05], [8.14, 9.709, 2.466], [8.0, 7.999, 2.867], [2.805, 6.399, 4.054], [3.681, 5.942, 7.105], [9.013, 8.98, 3.861], [2.945, 5.291, 8.569], [5.047, 8.513, 2.161], [9.422, 9.951, 1.188], [3.459, 0.422, 1.993], [9.724, 0.661, 3.683], [8.277, 2.774, 1.437], [10.776, 3.966, 0.032], [7.093, 4.23, 10.561], [10.157, 4.005, 9.791], [4.441, 2.321, 5.942], [8.592, 4.84, 9.709], [9.729, 7.524, 2.751], [8.136, 5.422, 11.345], [2.285, 5.182, 2.884], [6.423, 7.253, 3.002], [8.549, 10.675, 6.854], [6.356, 6.855, 8.597], [2.46, 5.578, 1.223], [7.357, 4.204, 0.938], [9.997, 2.699, 0.981], [9.821, 5.333, 10.928], [10.768, 9.091, 3.735], [8.803, 1.775, 0.015], [4.404, 8.041, 0.555], [8.697, 8.367, 1.357]], "Si": [[1.373, 4.489, 11.346], [11.084, 1.912, 2.537], [8.624, 10.099, 8.894], [3.803, 10.835, 9.236], [7.998, 5.86, 8.054], [7.183, 5.102, 5.964], [9.671, 7.224, 7.092], [9.803, 5.41, 2.847], [0.431, 1.702, 6.079], [11.382, 5.645, 6.585], [1.118, 8.911, 8.779], [3.824, 2.604, 7.893], [4.111, 4.772, 3.737], [8.631, 11.175, 11.141], [2.119, 1.991, 2.059], [7.483, 7.318, 0.201], [4.385, 5.866, 0.301], [3.247, 0.244, 3.986], [8.356, 8.795, 5.75], [0.533, 1.355, 10.027], [8.696, 4.059, 4.498], [5.95, 5.26, 2.167], [5.05, 9.356, 10.551], [1.579, 7.19, 10.356], [1.771, 7.198, 2.439], [2.322, 10.353, 1.179], [10.275, 8.438, 8.989], [6.695, 11.013, 6.237], [11.395, 10.004, 1.934], [2.092, 6.498, 5.969], [2.565, 2.24, 4.983], [10.81, 3.713, 5.438], [0.29, 4.399, 8.54], [10.226, 11.337, 5.593], [10.703, 7.179, 10.91], [6.985, 8.457, 9.598], [1.355, 8.779, 6.395], [1.394, 2.337, 8.087], [6.138, 10.256, 2.304], [5.879, 1.278, 4.663], [3.222, 9.762, 5.313], [4.728, 9.89, 7.128], [4.931, 4.332, 6.078], [8.363, 2.75, 9.59], [5.555, 5.248, 9.593], [1.635, 10.686, 10.211], [0.401, 4.105, 3.376], [6.312, 11.042, 0.068], [4.33, 1.629, 10.033], [2.316, 2.354, 11.121], [5.075, 7.466, 7.177], [8.161, 2.018, 3.428], [3.856, 8.079, 3.774], [6.502, 7.272, 5.208]]}}, "structure_relaxed_by_dft": {"cubic_cell_side_angstrom": 11.422, "positions_angstrom": {"B": [[9.264, 4.498, 1.129], [2.468, 3.516, 3.421], [4.372, 4.62, 8.043], [3.245, 8.595, 1.674], [10.294, 2.408, 10.746], [5.039, 1.01, 1.4], [10.358, 8.298, 1.072], [11.37, 7.978, 2.452], [1.724, 5.312, 9.523], [2.791, 7.221, 0.545], [7.156, 2.641, 0.06], [9.621, 10.499, 2.943], [5.764, 7.162, 1.235], [4.967, 0.368, 2.969], [11.321, 9.566, 5.244], [5.72, 1.683, 0.084], [8.124, 9.758, 2.415], [7.971, 8.006, 2.797], [2.829, 6.427, 4.084], [3.736, 6.008, 7.154], [9.005, 8.995, 3.792], [2.927, 5.18, 8.492], [5.05, 8.532, 2.119], [9.415, 9.971, 1.144], [3.398, 0.438, 2.003], [9.719, 0.647, 3.716], [8.254, 2.767, 1.469], [10.774, 3.96, 0.056], [7.109, 4.201, 10.568], [10.154, 3.96, 9.815], [4.411, 2.362, 6.027], [8.602, 4.767, 9.709], [9.72, 7.544, 2.752], [8.151, 5.412, 11.33], [2.334, 5.2, 2.889], [6.333, 7.315, 2.973], [8.564, 10.697, 6.809], [6.432, 6.831, 8.7], [2.453, 5.599, 1.218], [7.357, 4.208, 0.933], [9.982, 2.715, 1.043], [9.83, 5.322, 10.909], [10.761, 9.076, 3.705], [8.808, 1.772, 0.046], [4.402, 8.043, 0.512], [8.646, 8.415, 1.255]], "Si": [[1.362, 4.453, 11.386], [11.016, 1.902, 2.622], [8.671, 10.122, 8.84], [3.85, 10.901, 9.228], [8.04, 5.825, 8.058], [7.197, 5.121, 5.972], [9.66, 7.191, 7.04], [9.796, 5.452, 2.881], [0.445, 1.615, 6.148], [11.421, 5.627, 6.553], [1.161, 8.885, 8.735], [3.744, 2.611, 7.983], [4.132, 4.771, 3.789], [8.622, 11.176, 11.108], [2.005, 2.022, 2.171], [7.442, 7.275, 0.115], [4.373, 5.865, 0.272], [3.26, 0.243, 4.024], [8.364, 8.791, 5.7], [0.499, 1.269, 10.119], [8.703, 4.055, 4.524], [5.886, 5.245, 2.133], [5.058, 9.407, 10.549], [1.591, 7.179, 10.323], [1.805, 7.209, 2.423], [2.316, 10.336, 1.157], [10.302, 8.442, 8.913], [6.696, 11.06, 6.221], [11.369, 9.976, 1.874], [2.111, 6.539, 5.997], [2.564, 2.239, 5.057], [10.785, 3.596, 5.51], [0.266, 4.315, 8.554], [10.262, 11.325, 5.606], [10.709, 7.164, 10.849], [6.939, 8.576, 9.486], [1.408, 8.805, 6.348], [1.354, 2.264, 8.172], [6.122, 10.269, 2.279], [5.885, 1.301, 4.633], [3.301, 9.722, 5.293], [4.74, 9.946, 7.164], [4.989, 4.34, 6.018], [8.354, 2.631, 9.507], [5.571, 5.218, 9.621], [1.696, 10.63, 10.202], [0.39, 4.186, 3.46], [6.307, 11.128, 0.062], [4.31, 1.702, 10.095], [2.29, 2.303, 11.159], [5.111, 7.543, 7.243], [8.107, 2.007, 3.457], [4.08, 7.99, 3.853], [6.491, 7.3, 5.259]]}}, "run_times": ["melt and quenches on learned NEPs in LAMMPS, and an anneal on PET-MAD-S 1.6, 6 runs (100 atoms): 3,586 to 6,724 s each on 4 vCPUs (AMD EPYC).", "r²SCAN+rVV10 relaxation in VASP, 6 runs (100 atoms): 343 to 515 s each on 16 vCPUs (AMD EPYC).", "r²SCAN response to a field in VASP (100 atoms): 921 s on 16 vCPUs (Intel Xeon).", "r²SCAN+rVV10 force constants in VASP (100 atoms): 407 s on 16 vCPUs (AMD EPYC).", "r²SCAN+rVV10 elastic constants in VASP, 6 runs (100 atoms): 616 to 1,204 s each on 16 vCPUs (AMD EPYC).", "HSE06 levels in VASP, 4 runs (100 atoms): 63 to 95 s each on 16 vCPUs (AMD EPYC, Intel Xeon).", "r²SCAN optical spectrum in VASP, 4 runs (100 atoms): 217 to 325 s each on 16 vCPUs (AMD EPYC, Intel Xeon).", "r²SCAN response to a field in VASP, with no result, 3 runs: 38 to 53 s each on 16 vCPUs (AMD EPYC, Intel Xeon)."]}